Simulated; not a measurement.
{"formula": "La12Si6Bi", "space_group": "Im-3", "property": "orbital make-up of the electronic states", "method": {"name": "r²SCAN, with Löwdin's projections of the states", "program": "our DFT code", "known_error": "In our tests on 61 crystals, our DFT code and VASP agreed within 0.05 eV on a centre and 1 point on a share nine times in ten, but another choice of orbitals often changes a share by 10 to 60% of itself, and typically moves a centre by 0.1 eV, or by 0.3 for an early metal's d and 0.7 for a metal's p."}, "notes": ["Our DFT code projects the states on free atoms' orbitals, made orthogonal by Löwdin's method, and our own script averages over energy, so counts and shares are approximate.", "A shell's centre is the mean energy of the middle 80% of its filled states, over all its element's atoms, and its marks are the means around their 10% and 90% points. Its count includes its share of the bonds, so a formally empty shell has one too.", "Energies are from the Fermi level, and states are counted down to −12 eV, or −17 for La 5d, Si 3p, Bi 6s and Bi 6p. A shell may have gaps between its marks, so its centre is a mean and needn't be a level. Weight in a distant band can pull a mark far out, and the centre too.", "Densities of states are of both spins, and are converged to about 5%, except beside narrow peaks and in dips. Those at the Fermi level are averaged over about 0.1 eV, so beside a steep edge they take in its tail.", "The rest of the states lies in shells that aren't named, such as most elements' outer s, or in no orbital, as between the atoms. Most metals' empty p shells aren't projected on, so their neighbours' counts and shares take in part of that weight.", "The d shell of La is wide enough to take in part of the neighbours' states, so its weight in the filled states and at the Fermi level can be too high.", "The f shell of La is empty in the free atom, so its count is mixed in from other states, and its weight in the filled states and at the Fermi level depends much on the projection.", "These states are calculated without spin–orbit coupling, which would split Bi 6p."], "caution": "The crystal's structure or ground state is in some doubt; see the notes after the results.", "values": {"filled_shells": {"La 5d": {"electrons_per_atom": 2.2, "centre_eV": -1.48, "lower_mark_eV": -4.7, "upper_mark_eV": -0.2}, "La 4f": {"electrons_per_atom": 0.1, "centre_eV": -1.36, "lower_mark_eV": -3.8, "upper_mark_eV": -0.2}, "Si 3p": {"electrons_per_atom": 2.8, "centre_eV": -2.23, "lower_mark_eV": -4.5, "upper_mark_eV": -1.0}, "Bi 6s": {"electrons_per_atom": 1.7, "centre_eV": -10.93, "lower_mark_eV": -11.0, "upper_mark_eV": -10.6}, "Bi 6p": {"electrons_per_atom": 3.7, "centre_eV": -2.55, "lower_mark_eV": -3.3, "upper_mark_eV": -1.6}}, "states_at_the_fermi_level_per_eV_per_atom": 0.85, "mean_states_per_eV_per_atom_in_ranges_from_the_fermi_level": {"−1.5 to 0 eV": 0.75, "−0.3 to 0 eV": 0.75, "0 to 0.3 eV": 0.65, "0 to 1.5 eV": 1.27}, "shares_at_the_fermi_level_percent": {"La 5d": 80, "La 4f": 7, "Si 3p": 5, "the rest": 7}, "states_at_the_fermi_level_per_eV_per_atom_of_its_element": {"La 5d": 1.08, "La 4f": 0.092, "Si 3p": 0.14, "Bi 6s": 0.016, "Bi 6p": 0.043}}, "structure": {"cell": {"a": 10.527}, "sites": [["La", "24g", 0, 0.1909, 0.2968], ["Si", "12e", 0.1112, 0, 0.5], ["Bi", "2a", 0, 0, 0]], "relaxed_in": "r²SCAN", "starting_structure": "a calculated one from the Alexandria database"}, "ground_state": {"method": "r²SCAN", "program": "our DFT code", "energy_above_hull_meV_per_atom": 65, "magnetic_order": "ferromagnetic", "kind_of_order_is_decided_in_this_method": false}, "notes_on_the_results": {"notes": ["Within 1.5 eV of the Fermi level the density of states, per eV and atom and averaged over about 0.1 eV, is highest (2.09) at the upper end of that range. Within 1.5 eV of the Fermi level it is lowest (0.55) at +0.15 eV.", "The remaining notes are on the crystal's structure and ground state.", "The magnetic order is undecided, since a rougher run with opposed spins, which are slight within the atomic spheres, ended near or below parallel spins and wasn't followed up. DFT often gives a metal weak moments that the real one lacks, so this one's may not be real."]}, "run_times": {"this_property": ["Our DFT code, r²SCAN single point with density of states (19 atoms, 5×5×5 k-mesh, 9×9×9 k-mesh for the density of states, spin-polarised): 85 s on 16 vCPUs (AMD EPYC)."]}}